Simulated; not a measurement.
{"formula": "SiP2", "space_group": "Pa-3", "property": "relaxed structure and ground state", "method": {"name": "BLYP", "program": "dft", "in_general": "The crystal is relaxed with density functional theory in a plane-wave PAW code, using BLYP, a GGA functional, with spin. DFT starts from a learned potential's guess (PET-MAD or PET-OMat) where that lies near the starting structure, and from the starting structure too where the guess goes far. A few collinear magnetic orders are tried wherever a moment survives, and the relaxation keeps the starting symmetry unless such an order lowers it. All this is at 0 K, for perfectly ordered crystals, without zero-point energy, spin–orbit coupling, a Hubbard U or long-range dispersion forces."}, "structure": {"cell": {"a": 5.87}, "sites": [["Si", "4a", 0, 0, 0], ["P", "8c", 0.3924, 0.3924, 0.3924]], "relaxed_in": "BLYP", "starting_structure": "a measured one from the Crystallography Open Database", "before_relaxation": {"space_group": "Pa-3", "cell": {"a": 5.691}, "sites": [["Si", "4a", 0, 0, 0], ["P", "8c", 0.3906, 0.3906, 0.3906]]}}, "values": {"volume_Å3_per_atom": 16.85, "density_g_per_cm3": 2.96, "formation_energy_eV_per_atom": 0.053, "band_gap_eV": 0.0, "magnetic_order": "none"}, "measured": ["Measured at an unlisted temperature: a = 5.691 Å (Zeitschrift für Kristallographie 167, 1, 1984; COD 8104412). The relaxed volume is 9.7% larger. In the measured cell, the relaxed fractional coordinates put every atom within 0.02 Å of its measured place."], "notes_on_the_results": {"notes": ["Relaxed SiP₂: space group Pa-3, 12 atoms in the primitive cell, 16.85 Å³ per atom, 2.96 g/cm³", "Neighbours: Si has 6 P at 2.47 Å [SiP₆ octahedron, angles 86 to 94°]. P has 1 P at 2.19 Å and 3 Si at 2.47 Å.", "Formation energy: 0.053 eV per atom, from Si (space group Fd-3m) and black P (space group Cmce; measured enthalpies start from red P or else from white P, which lies higher).", "Magnetism: no moments survive from a start with parallel spins.", "Band gap (BLYP): none, as the valence and conduction bands overlap, by at least 0.64 eV. The density of states at the Fermi level, averaged over about 0.1 eV, is 0.15 per eV per atom."]}, "run_times": {"this_calculation": ["BLYP single point, 4 runs (12 atoms): from 4 s (54 k-points, spin-polarised) to 6 s (432 k-points) on 4 vCPUs (AMD EPYC), summing to 19 s.", "BLYP relaxation (12 atoms, 250 k-points, 5 steps): 8 s on 4 vCPUs (AMD EPYC).", "BLYP single point with band energies, 2 runs (12 atoms, 250 k-points): 5 s (bands at 12 k-points) and 6 s (bands at 69 k-points) on 4 vCPUs (AMD EPYC).", "BLYP single point with band energies (12 atoms, 250 k-points, bands at 228 k-points): 16 s on 16 vCPUs (Intel Xeon).", "Together these used 6.8 vCPU-minutes."]}}